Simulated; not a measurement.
{"formula": "FeNi5Al6", "space_group": "Cmmm", "property": "magnetic moments under pressure", "method": {"name": "r²SCAN, from cells of slightly less and more volume with the shape and atoms relaxed, at 0 K", "program": "dft", "known_error": "In our tests of r²SCAN on three strongly magnetic metals, the net moment's fall with pressure was within 12% of the measured one in two of them, but three times too small in YFe₂, and in 29 crystals whose d ln m/d ln V was 1 or more, another meta-GGA found no magnetic order in half, and typically differed by a factor of two in the rest."}, "notes": ["The remaining notes are on the crystal's structure and ground state.", "r²SCAN puts the magnetic metals Cr, Fe and Co too low in energy beside many of their compounds, so one that has been made can seem unstable, most of all where that element is among its competing phases.", "r²SCAN can give a metal moments that are too large, or that the real one lacks, and can choose the wrong order."], "values": {"log_moment_slope_with_log_volume": 1.61, "hydrostatic_bulk_modulus_GPa": 170}, "structure": {"cell": {"a": 4.042, "b": 12.132, "c": 5.767}, "sites": [["Fe", "2a", 0, 0, 0], ["Ni", "2d", 0, 0, 0.5], ["Ni", "4i", 0, 0.3308, 0], ["Ni", "4j", 0, 0.3306, 0.5], ["Al", "4l", 0, 0.5, 0.2491], ["Al", "8n", 0, 0.1653, 0.2496]], "relaxed_in": "r²SCAN", "starting_structure": "a calculated one from the Alexandria database"}, "ground_state": {"method": "r²SCAN", "program": "dft", "energy_above_hull_meV_per_atom": 10, "magnetic_order": "ferromagnetic"}, "notes_on_the_results": {"notes": ["With 2% less and more volume (steps of 0.02 in ln V), and the shape and atoms relaxed, in the same magnetic order, the pressure changes by +3.56 and −3.26 GPa, which is a bulk modulus of 170 GPa. Each 1% of volume changes a by 0.32%, b by 0.32% and c by 0.35%.", "The integral of the spin density's size, which is 0.21 μB per atom, changes by −3.19% when squeezed and by +3.25% when stretched, so d ln m/d ln V is 1.61. The net moment changes by −0.050 and +0.051 μB per formula unit."]}, "run_times": {"this_property": ["r²SCAN relaxation in a fixed cell, 6 runs (12 atoms, 576 k-points, spin-polarised): from 12 s (1 step) to 35 s (3 steps) on 16 vCPUs, summing to 2.1 min."]}}